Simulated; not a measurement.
{"formula": "AgMnO4", "space_group": "P2_1/c", "property": "point defect", "of": {"defect": "Pr on Ag's site"}, "method": {"name": "HSE06 supercell at one k-point, with the atoms held where r²SCAN left them after a search in PBEsol, and corrected for its size, with the 4f electrons of Pr held in the core, as many as Pr³⁺ has", "program": "VASP 6.6.1, with our DFT code for the band gap and the permittivities, and pydefect 0.10.1 for the correction", "known_error": "This sort of defect wasn't checked systematically, but donors' levels deeper than 0.1 eV were 0.3 eV from measured ones on average, and anion vacancies' 0.5 eV; any level at which the 4f shell of Pr gains or loses an electron is missing, and so is any charge that needs one."}, "notes": ["Charges from +2 to 0 were calculated, in a supercell of 96 atoms whose images lie 11.1 Å apart. There, at one mean-value k-point, away from Γ, VASP relaxed eleven defect structures with PBEsol, and then, with r²SCAN, the best at each charge that the defect held. A relaxation stops, often at its first step in the second functional, once it is predicted to gain under 4 meV more in the first or 8 meV in the second, and that gain is counted. One that runs out of steps may have up to 50 meV left. The size correction (after Kumagai and Oba) uses a static permittivity of 9.5 to 12.7 by axis.", "The remaining notes are on the crystal's structure and ground state.", "r²SCAN puts Cu's and Ag's filled d levels too high, so such a compound's gap is typically 0.8 to 1.5 eV too narrow, and can close."], "caution": "Some of these results are doubtful; see the notes after them.", "values": {"stable_charges": null, "transition_levels": null}, "structure": {"cell": {"a": 5.568, "b": 8.269, "c": 8.687, "beta": 126.11}, "sites": [["Ag", "4e", 0.0986, 0.0395, 0.343], ["Mn", "4e", 0.3915, 0.6884, 0.6532], ["O", "4e", 0.1973, 0.646, 0.0892], ["O", "4e", 0.23, 0.5612, 0.4826], ["O", "4e", 0.2818, 0.2264, 0.788], ["O", "4e", 0.4212, 0.6152, 0.8369]], "relaxed_in": "r²SCAN", "starting_structure": "a measured one from the Crystallography Open Database"}, "ground_state": {"method": "r²SCAN", "program": "our DFT code", "energy_above_hull_meV_per_atom": 75, "magnetic_order": "none"}, "notes_on_the_results": {"notes": ["VASP then ran HSE06 on four of the defect's structures and on the perfect cell, with the atoms held. Those are the states that were stable in r²SCAN or might become so, and the hybrid hasn't tested any other charge. The valence-band top is the perfect cell's highest level, moved by r²SCAN's step from its k-point to the true top, and the gap of 1.4 eV is HSE06's by our DFT code.", "Its levels in HSE06 aren't settled, since not every run finished soundly.", "Counting from the valence-band top, the study from r²SCAN's energies, in the same gap, has (+2/+1) at 0.79 eV; (+1/0) unsettled at 1.32 eV. That study's energy at a charge of +1 isn't plain r²SCAN's, whose self-interaction tends to spread a carrier. The trapped electron's energy is taken from its orbital, as calculated in the same structure without that carrier. Not all of that study's levels are settled.", "These further numbers aren't settled. By HSE06's own states, at +2 and +1, (+2/+1) lies 0.28 eV above the valence-band top.", "Another form of this crystal is 5 meV per atom lower, so this one may be unstable to a distortion that this supercell can't hold."]}, "run_times": {"this_property": ["Our DFT code, r²SCAN single point (24 atoms, 36 k-points): 14 s on 4 vCPUs (Intel Xeon 6975P-C).", "Our DFT code, HSE06 single point with band energies (24 atoms, 54 k-points, bands at 2 k-points): 3.3 min on 16 vCPUs (AMD EPYC).", "Our DFT code, r²SCAN single point with band energies (24 atoms, 60 k-points, bands at 4 k-points): 20 s on 16 vCPUs (Intel Xeon).", "Our DFT code, r²SCAN DFPT Γ-point phonons, permittivity and Born charges with their ground state (24 atoms, 120 k-points, further k-points of its own for the field's response): 10 min on 16 vCPUs (Intel Xeon).", "pydefect, finite-size charge corrections, 15 runs: 2 to 4 s each on 4 vCPUs (AMD EPYC), summing to 44 s.", "Its runs, timed or not, include those on the perfect crystal, and the semilocal search for the defect's structures."]}}